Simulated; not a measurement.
{"formula": "MgNb5Rh6", "space_group": "P2/m", "property": "electric field gradients and quadrupole couplings", "method": {"name": "r²SCAN", "program": "dft", "known_error": "In our tests on 74 crystals, none a known magnet or with a U, 83 quadrupole couplings lay typically 10% from the measured ones, but small ones can be far off, and in four salts with nearly degenerate d orbitals Fe's Mössbauer splittings were mostly 1.6 to 3 times too large."}, "notes": ["The gradients are for atoms at rest. Vzz is the tensor's principal value of largest size. A coupling is the size of eQVzz/h, for the isotope's tabulated quadrupole moment Q (Stone, IAEA, INDC(NDS)-0833, 2021). A site's number counts its element's sites in the structure's order.", "The gradients are those of the magnetic state, whose order, uneven filling of the orbitals or slight distortion can give a site a gradient or an asymmetry that the structure's symmetry forbids. Where it makes a site's atoms differ, the largest is given. An NQR line leaves out the hyperfine field of that order, which would split it."], "caution": "Some of these results are doubtful; see the notes after them.", "values": {"sites": {"Mg": {"Vzz_1e21_V_per_m2": -0.56, "asymmetry": 0.63, "isotope": "25Mg", "quadrupole_coupling_size_MHz": 2.71, "highest_NQR_line_MHz": 0.763}, "Nb1": {"Vzz_1e21_V_per_m2": 3.3, "asymmetry": 0.65, "Vzz_axis": "along b (towards a neighbouring Mg)", "isotope": "93Nb", "quadrupole_coupling_size_MHz": 25.5, "highest_NQR_line_MHz": 4.1}, "Nb2": {"Vzz_1e21_V_per_m2": 1.53, "asymmetry": 0.69, "Vzz_axis": "towards a neighbouring Mg", "isotope": "93Nb", "quadrupole_coupling_size_MHz": 11.8, "highest_NQR_line_MHz": 1.9}, "Nb3": {"Vzz_1e21_V_per_m2": -1.38, "asymmetry": 0.86, "Vzz_axis": "at 34° to its shortest bond (to Rh)", "isotope": "93Nb", "quadrupole_coupling_size_MHz": 10.6, "highest_NQR_line_MHz": 1.66}, "Rh1": {"Vzz_1e21_V_per_m2": 5.44, "asymmetry": 0.7}, "Rh2": {"Vzz_1e21_V_per_m2": 3.15, "asymmetry": 0.18}}}, "structure": {"cell": {"a": 4.764, "b": 5.748, "c": 7.183, "beta": 107.63}, "sites": [["Mg", "1a", 0, 0, 0], ["Nb", "1b", 0, 0.5, 0], ["Nb", "2m", 0.2656, 0, 0.6632], ["Nb", "2n", 0.266, 0.5, 0.6488], ["Rh", "2j", 0.5, 0.2533, 0], ["Rh", "4o", 0.2364, 0.2492, 0.3227]], "relaxed_in": "r²SCAN", "starting_structure": "a calculated one from the Alexandria database"}, "ground_state": {"method": "r²SCAN", "program": "dft", "energy_above_hull_meV_per_atom": 55, "magnetic_order": "antiferromagnetic"}, "notes_on_the_results": {"notes": ["By Löwdin's projections, Nb1's d orbitals hold 4.22 electrons, and dxy + dx²−y² − (dxz + dyz)/2 − dz² is −0.02, with z along the axis of Vzz; Nb2's d orbitals hold 4.25 electrons, and dxy + dx²−y² − (dxz + dyz)/2 − dz² is +0.15, with z along the axis of Vzz; Nb3's d orbitals hold 4.21 electrons, and dxy + dx²−y² − (dxz + dyz)/2 − dz² is +0.05, with z along the axis of Vzz. These counts move charge from anions to cations, so they compare only between sites with like neighbours, and to about 0.03 electron. A positive imbalance makes Vzz more positive, but uneven p orbitals, which aren't counted, often outweigh it.", "At Mg, Rh1 and Rh2, a coarser mesh of k-points may change the gradient by up to a quarter, or by 0.04 × 10²¹ V/m² where it is small.", "Where the asymmetry is near 1, Vzz's sign and axis say little.", "The remaining notes are on the crystal's structure and ground state.", "DFT often gives a metal weak moments that the real one lacks, so this one's may not be real."]}, "run_times": {"this_property": ["r²SCAN single point with electric field gradients, 2 runs (24 atoms, spin-polarised): 4.2 min (490 k-points) and 4.4 min (240 k-points) on 16 vCPUs.", "r²SCAN single point (24 atoms, 240 k-points, spin-polarised): 2.5 min on 16 vCPUs (AMD EPYC).", "Together these used 3.0 vCPU-hours."]}}